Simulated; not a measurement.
{"formula": "LaO(NO3)", "space_group": "Pmmn", "property": "effective masses", "method": {"name": "r²SCAN without spin–orbit coupling or phonons, as the bare bands' conductivity masses, averaged over each edge's carriers at 300 K", "program": "The DFT code and BoltzTraP2 26.3.1"}, "notes": ["A carrier's mass is the harmonic mean over directions.", "The distance to the next band is the least at one k-point, among the states within 0.1 eV of the edge.", "Coordinates of k are in the reciprocal axes of the conventional cell.", "The remaining notes are on the crystal's structure and ground state.", "The gap in r²SCAN is typically 20 to 30% too narrow, by our tests."], "caution": "Some of these results are doubtful; see the notes after them.", "values": {"electron_mass_mₑ": 6.1, "electron_masses_by_direction_mₑ": {"along a": 5.3, "along b": 5.6, "along c": 8.2}, "electron_density_of_states_mass_mₑ": 7.3, "effective_density_of_conduction_states_at_300_K_per_cm3": 5e+20, "conduction_bottom_at": "Γ", "distance_to_the_next_conduction_band_eV": 0.64, "hole_mass_mₑ": 2.2, "hole_masses_by_direction_mₑ": {"along b": 0.87, "along c": 9.8, "along a": 11}, "hole_density_of_states_mass_mₑ": 3.7, "effective_density_of_valence_states_at_300_K_per_cm3": 1.8e+20, "valence_top_at": "zone-boundary point k = (0, 0, 0.5)", "distance_to_the_next_valence_band_eV": 0.12}, "structure": {"origin_choice": 2, "cell": {"a": 4.025, "b": 4.77, "c": 8.069}, "sites": [["La", "2a", 0.25, 0.25, 0.1307], ["N", "2a", 0.25, 0.25, 0.6308], ["O", "2a", 0.25, 0.25, 0.4794], ["O", "2b", 0.25, 0.75, 0.0272], ["O", "4e", 0.25, 0.024, 0.7115]], "relaxed_in": "r²SCAN", "starting_structure": "a calculated one from the Materials Project"}, "ground_state": {"method": "r²SCAN", "program": "dft", "energy_above_hull_meV_per_atom": 40, "magnetic_order": "none"}, "notes_on_the_results": {"notes": ["The remaining notes are on the crystal's structure and ground state.", "The crystal lies 40 meV per atom above another structure of this formula, one built by analogy with a form of YNO₄, in space group Pcca."], "on_the_method": {"known_error": "We have no test on bands as narrow as its electrons', whose masses depend strongly on the functional, and whose real carriers often hop as small polarons, while in our tests the holes' masses of nine semiconductors were 13% off HSE06's."}}, "run_times": {"this_property": ["r²SCAN single point with band energies (12 atoms, 72 k-points, bands at 69 k-points): 12 s on 4 vCPUs (AMD EPYC).", "r²SCAN single point with band energies, 4 runs (12 atoms, 72 k-points): from 8 s (bands at 252 k-points) to 10 s (bands at 320 k-points) on 16 vCPUs (AMD EPYC), summing to 35 s.", "BoltzTraP2, band interpolation and Boltzmann transport (12 atoms, 6 bands, 567 irreducible k-points): 6 s on 4 vCPUs (AMD EPYC).", "Together these used 11 vCPU-minutes."]}}